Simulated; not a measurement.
{"formula": "Sc6CrTe2", "space_group": "P-62m", "property": "magnetic ordering temperature, exchange couplings and magnons", "method": {"name": "r²SCAN linear response, with a classical Monte Carlo", "program": "The DFT code and UppASD 6.0.2"}, "notes": ["The spins are turned slightly, with all the electrons free to relax, and the energy is mapped on E = −Σ J e·e over pairs of unit vectors, so a positive J favours parallel spins.", "The Curie–Weiss temperature is much rougher than an ordering temperature, and can have the wrong sign where couplings compete.", "A coupling's neighbours are the number of such pairs that an atom of its first site has, on average.", "An element's sites are numbered as they come in the structure.", "The values leave out spin–orbit coupling.", "The remaining notes are on the crystal's structure and ground state.", "r²SCAN can give a metal moments that are too large, or that the real one lacks, and can choose the wrong order.", "r²SCAN puts the magnetic metals Cr, Fe and Co too low in energy beside many of their compounds, so this crystal's energy above the hull may be too high."], "caution": "Some of these results are doubtful; see the notes after them.", "structure": {"cell": {"a": 7.7, "c": 3.974}, "sites": [["Sc", "3f", 0.3952, 0, 0], ["Sc", "3g", 0.7607, 0, 0.5], ["Cr", "1a", 0, 0, 0], ["Te", "2d", "1/3", "2/3", 0.5]], "relaxed_in": "r²SCAN", "starting_structure": "a calculated one from the Alexandria database"}, "values": {"neel_temperature_K": 293, "mean_field_temperature_K": 377, "curie_weiss_temperature_K": -129, "model_keeps_the_order": true, "magnon_bandwidth_meV": 98, "fastest_magnon_speed_km_per_s": 37, "slowest_magnon_speed_km_per_s": 30, "mean_spins_by_hirshfeld_partitioning_μB": {"Cr": 2.99}, "chief_couplings": [{"pair": "Cr–Cr", "distance_Å": 3.97, "neighbours": 2, "spins": "opposed", "J_meV": -8.1}, {"pair": "Cr–Cr", "distance_Å": 7.7, "neighbours": 6, "spins": "parallel", "J_meV": 1.4}, {"pair": "Cr–Cr", "distance_Å": 7.95, "neighbours": 2, "spins": "parallel", "J_meV": 20.2}, {"pair": "Cr–Cr", "distance_Å": 8.67, "neighbours": 12, "spins": "opposed", "J_meV": -4.1}, {"pair": "Cr–Cr", "distance_Å": 11.07, "neighbours": 12, "spins": "parallel", "J_meV": -0.8}, {"pair": "Cr–Cr", "distance_Å": 11.92, "neighbours": 2, "spins": "opposed", "J_meV": 4.8}]}, "ground_state": {"method": "r²SCAN", "program": "dft", "energy_above_hull_meV_per_atom": 7, "magnetic_order": "antiferromagnetic"}, "notes_on_the_results": {"notes": ["In this calculation it is a metal. The moment on Sc1 (0.47 μB) counts as induced, and not as a spin. Induced moments are by Hirshfeld's partitioning. The spins of Cr are given the atoms' own moments, by Hirshfeld's partitioning, since the DFT code's figure for the moment that turns with each is much smaller, or of the other sign. The magnons depend on that choice, and are rough.", "All of one atom's couplings add up to: Cr +97.6 meV. In such a sum each counts as positive where it favours this order. The model fades them out between 12 and 24 Å, and each sum is of the faded ones, though the chief couplings are given whole. In the model, parallel spins lie 65 meV per spin above this order, with the structure held.", "In the model this order is stable against every small turn, so no spiral, canting or other order lies lower.", "The magnons are from linear spin-wave theory without anisotropy. The higher magnons would be broadened by the electrons' spin flips.", "The response is on a k-mesh of 343 points, with a smearing of 0.1 eV.", "A metal's distant couplings converge slowly. In our test on 142 metals of up to 16 atoms, by the force theorem, a k-mesh 1.5 times as fine, with the couplings faded out by 36 Å, changed the mean-field temperature by a median 1%. It changed those stiffnesses and magnon speeds that we would give as values by a median 3%, and one in ten by over 14%, and it reversed the order's stability against small turns in 9 of the metals."]}, "run_times": {"this_property": ["r²SCAN single point (18 atoms, 4×4×4 k-mesh, spin-polarised, light settings): 38 s on 4 vCPUs (AMD EPYC).", "r²SCAN single point with exchange couplings (18 atoms, 7×7×7 k-mesh, spin-polarised): 3.5 min on 60 vCPUs (Intel Xeon).", "UppASD, classical Heisenberg Monte Carlo temperature scan with the model's ground state and spin waves (2 spins and 300 couplings per cell, supercells of some thousands of spins): 3.5 min on 2 vCPUs (AMD EPYC).", "Together these used 3.7 vCPU-hours."]}}